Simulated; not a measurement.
{"formula": "Hf3SnO8", "space_group": "P2", "property": "point defect", "of": {"defect": "interstitial Sn"}, "method": {"name": "r²SCAN supercell at one k-point, searched from several starting structures in PBEsol, relaxed in VASP, given its energies by single points in our DFT code, corrected for its size, and set against HSE06's band edges", "program": "VASP 6.6.1 for the supercells' structures, with our DFT code for their energies, our DFT code for the band edges and the permittivity, and pydefect 0.10.1 for the correction", "known_error": "This sort of defect wasn't checked systematically, but donors' levels deeper than 0.1 eV were 0.4 eV from measured ones on average, and anion vacancies' 0.6 eV; formation energies were 0.5 eV off for Schottky and Frenkel pairs, nearly all in halides, and a like calculation of neutral oxygen vacancies was 0.8 eV off. All those tests but the oxygen vacancies' had VASP's energies for the supercells, and not our DFT code's. The cells weren't relaxed again in our DFT code, which would usually change the energies only slightly. A capture's relaxation and emission peak are more sensitive to that."}, "notes": ["Charges from +4 to 0 were calculated, in a supercell of 96 atoms whose images lie 11.3 Å apart. There, at one mean-value k-point, away from Γ, VASP relaxed 19 defect structures with PBEsol, and then, with r²SCAN, the best at each charge that the defect held. A relaxation stops, often at its first step in the second functional, once it is predicted to gain under 4 meV more in the first or 8 meV in the second, and that gain is counted. One that runs out of steps may have up to 50 meV left. The size correction (after Kumagai and Oba) uses a static permittivity of 17 to 21 by axis.", "The remaining notes are on the crystal's structure and ground state.", "The gap in r²SCAN is typically 20 to 30% too narrow, by our tests."], "caution": "Some of these results are doubtful; see the notes after them.", "values": {"host_band_gap_eV": 5.51, "stable_charges": [4, 2, 0], "further_charges_may_be_stable": true, "transition_levels": [{"charges": "+4/+2", "above_valence_band_eV": 3.45, "below_conduction_band_eV": 2.06}, {"charges": "+2/0", "above_valence_band_eV": 4.26, "below_conduction_band_eV": 1.25}], "formation_energy_with_fermi_level_at_valence_band_top_eV": {"+4": -8.22, "+3": -4.28, "+2": -1.33, "+1": 3.3, "0": 7.2}, "formation_energy_with_fermi_level_in_mid_gap_eV": 2.79, "growth_for_these_energies": {"favours_the_defect": "most", "chemical_potentials_from_elements_at_0_K_eV": {"Sn": 0.0}, "in_equilibrium_with": ["the phases into which the crystal would decompose, in its place", "elemental Sn"]}, "opposite_growth": {"chemical_potentials_from_elements_at_0_K_eV": {"Sn": -3.41}, "in_equilibrium_with": ["the phases into which the crystal would decompose, in its place", "O₂ gas at 1000 K and 1 bar", "solid SnO₂ from the Materials Project"], "adds_to_formation_energy_eV": 3.41}, "capture_of_a_carrier": {"charge_before": 2, "captures": "hole", "zero_phonon_line_eV": 2.95, "relaxation_energy_eV": 1.24, "mean_phonon_energy_meV": 60, "huang_rhys_factor": null, "classical_barrier_to_nonradiative_capture_eV": null, "emission_peak_if_radiative_eV": 1.71, "emission_width_at_300_K_eV": 0.71}}, "structure": {"cell": {"a": 4.882, "b": 5.728, "c": 5.217, "beta": 90.51}, "sites": [["Hf", "1a", 0, 0, 0], ["Hf", "1b", 0, 0.6424, 0.5], ["Hf", "1c", 0.5, 0.4998, 0], ["Sn", "1d", 0.5, 0.1474, 0.5], ["O", "2e", 0.2208, 0.7115, 0.83], ["O", "2e", 0.231, 0.9239, 0.329], ["O", "2e", 0.2729, 0.4225, 0.3251], ["O", "2e", 0.2752, 0.2105, 0.8249]], "relaxed_in": "r²SCAN", "starting_structure": "a calculated one from the Materials Project"}, "ground_state": {"method": "r²SCAN", "program": "our DFT code", "energy_above_hull_meV_per_atom": 34, "magnetic_order": "none"}, "notes_on_the_results": {"notes": ["Aligned by the mean electrostatic potential, HSE06's valence-band top lies 0.75 eV below r²SCAN's, and its conduction-band bottom 0.34 eV above r²SCAN's, whose gap is 4.41 eV with the supercell's settings. These values leave out spin–orbit coupling, which hardly changes the ground state's gap. Unless it is said below, a deep level stays put while those edges move, so its depth changes by that edge's shift.", "The formation energies and levels are from single points in our DFT code with r²SCAN, at the same k-point, on the structures that VASP relaxed: the perfect cell's and the defect's at charges of +4, +3, +2, +1 and 0. The elements' energies are our DFT code's too, as the chemical potentials are. The structures, the spins, the orbitals that decide which states count and the relaxation that follows a capture are VASP's. So are r²SCAN's own gap and band edges above, and the energy by which the perfect crystal traps a carrier, which therefore compares only roughly with the energies here.", "The level (+4/+2) takes more than one electron at once (negative U), and there the charge +3 lies 0.49 eV higher. The level (+2/0) takes more than one electron at once (negative U), and there the charge +1 lies 0.37 eV higher.", "At a charge of +2, it has 6 O at 2.08 to 2.21 Å. At a charge of +4, it has 6 O at 2.01 to 2.05 Å. At a charge of 0, it has 4 O at 2.13 to 2.36 Å.", "These energies put the crystal 34 meV per atom above its competing phases of other formulas, so it is taken as level with them, which narrows the chemical potentials' range or fixes them.", "At a charge of +2 the defect can capture a hole from the valence-band top, which frees 2.95 eV. The atoms then move, by 3.4 amu^½ Å in mass-weighted distance, and give 1.24 eV to phonons, so the emission peaks at 1.71 eV. Of that relaxation, 0.33 eV is the correction for the cell's size, mostly for the ions' polarisation beyond it. The motion and its forces are only those within the cell. By the forces that set off that motion, the phonons' mean energy is 60 meV. That makes the band 0.64 eV wide at half its height in the cold, and 0.71 eV at 300 K. The classical barrier to capture and the Huang–Rhys factor are too sensitive to the small forces that were left on the initial structure to be given. Any error in HSE06's gap passes into these energies. This capture is at the level (+3/+2), 2.95 eV above the valence-band top and 2.56 eV below the conduction-band bottom. That isn't among the levels above, since the state at a charge of +3 misses being stable by 0.49 eV where it comes nearest. In that state, with one unpaired electron and 60% of the atoms' spin on one Sn and two O, it has 6 O at 2.04 to 2.13 Å. Stiff modes rule the phonons' mean energy, so a Huang–Rhys factor made from it would be a lower bound. The hole is taken from its band's edge, though by this method it first traps itself in this crystal, by 0.74 eV, which would lower the zero-phonon line by as much. In our tests in GaN, this method's emission peaks were 0.15 to 0.9 eV too low.", "No run was made at a negative charge, since the search stops where PBEsol shows no level of the defect's own for more electrons, so such a state isn't ruled out.", "O₂ is taken as no richer than at 1000 K and 1 bar, and all else is at 0 K. With the Fermi level less than 2.06 eV above the valence-band top its energy is below zero, so it would form until it had pushed the Fermi level back.", "The size correction reaches 2.6 eV, so the energy at a charge of +4 and +3 is less sure. Each charge's spin was chosen at a k-point that splits degenerate levels, and in PBEsol unless another came close there, so a higher one may be the true one. Only its likeliest places were calculated, so a lower one may have been missed. Only the nearest neighbours are listed, so longer bonds may be left out. HSE06 often makes so wide a gap too narrow, by a few tenths of an eV or, in the widest, by over 2 eV, so levels may lie further from one edge or both than is given, and one just inside the true gap may be missed. The edges' error also passes into the formation energies of charged states, and of those with a shallow or localised carrier."]}, "run_times": {"this_property": ["Our DFT code, r²SCAN single point, 7 runs: from 16 s (12 atoms, 72 k-points) to 66 s (97 atoms, 1 k-point, spin-polarised, charged cell) on 4 vCPUs (Intel Xeon), summing to 5.0 min.", "Our DFT code, HSE06 single point with band energies (12 atoms, 36 k-points, bands at 2 k-points): 48 s on 16 vCPUs (AMD EPYC).", "Our DFT code, r²SCAN single point with band energies (12 atoms, 128 k-points, bands at 4 k-points): 18 s on 4 vCPUs (Intel Xeon 6975P-C).", "Our DFT code, r²SCAN DFPT Γ-point phonons, permittivity and Born charges with their ground state (12 atoms, 72 k-points, further k-points of its own for the field's response): 28 s on 16 vCPUs (AMD EPYC).", "pydefect, finite-size charge corrections, 20 runs: 2 s each on 4 vCPUs, summing to 40 s.", "Its runs, timed or not, include those on the perfect crystal, and any on an element, but not those behind its hull of competing phases."]}}